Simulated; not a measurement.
{"formula": "Hg3AsSe4Br", "space_group": "P6_3mc", "property": "orbital make-up of the electronic states", "method": {"name": "r²SCAN+rVV10, with Löwdin's projections of the states", "program": "our DFT code", "known_error": "In our tests on 61 crystals, our DFT code and VASP agreed within 0.05 eV on a centre and 1 point on a share nine times in ten, but another choice of orbitals often changes a share by 10 to 60% of itself, and typically moves a centre by 0.1 eV, or by 0.3 for an early metal's d and 0.7 for a metal's p."}, "notes": ["Our DFT code projects the states on free atoms' orbitals, made orthogonal by Löwdin's method, and our own script averages over energy, so counts and shares are approximate.", "A shell's centre is the mean energy of the middle 80% of its filled states, over all its element's atoms, and its marks are the means around their 10% and 90% points. Its count includes its share of the bonds, so a formally empty shell has one too.", "Energies are from the valence-band top, and states are counted down to −17 eV. A shell may have gaps between its marks, so its centre is a mean and needn't be a level. Weight in a distant band can pull a mark far out, and the centre too.", "The shares of the highest filled and the lowest empty state are means over any states that are degenerate with them. Those within 0.3 eV can differ, since a flatter band nearby can outweigh that state.", "These states are calculated without spin–orbit coupling, which would split Br 4p, Hg 5d and Se 4p.", "The remaining notes are on the crystal's structure and ground state.", "The gap in r²SCAN+rVV10 is typically 20 to 30% too narrow, by our tests."], "caution": "Some of these results are doubtful; see the notes after them.", "values": {"filled_shells": {"Hg 5d": {"electrons_per_atom": 9.9, "centre_eV": -6.28, "lower_mark_eV": -6.8, "upper_mark_eV": -5.2}, "As 4s": {"electrons_per_atom": 1.8, "centre_eV": -10.25, "lower_mark_eV": -14.5, "upper_mark_eV": -3.2}, "As 4p": {"electrons_per_atom": 2.9, "centre_eV": null, "lower_mark_eV": null, "upper_mark_eV": -1.0}, "Se 4p": {"electrons_per_atom": 4.6, "centre_eV": -2.42, "lower_mark_eV": null, "upper_mark_eV": -0.6}, "Br 4p": {"electrons_per_atom": 5.7, "centre_eV": -1.73, "lower_mark_eV": -4.0, "upper_mark_eV": -0.7}}, "shares_within_0.3_eV_of_the_valence_band_top_percent": {"Se 4p": 71, "As 4p": 8, "Br 4p": 7, "As 4s": 5, "Hg 5d": 4, "the rest": 5}, "shares_within_0.3_eV_of_the_conduction_band_bottom_percent": {"Se 4p": 30, "As 4p": 13, "Br 4p": 2, "Hg 5d": 2, "As 4s": 1, "the rest": 52}, "shares_of_the_highest_filled_state_percent": {"Se 4p": 71, "As 4p": 9, "As 4s": 6, "Br 4p": 5, "Hg 5d": 3, "the rest": 5}, "shares_of_the_lowest_empty_state_percent": {"Se 4p": 26, "As 4p": 13, "As 4s": 2, "Br 4p": 2, "Hg 5d": 1, "the rest": 56}}, "structure": {"cell": {"a": 7.768, "c": 9.442}, "sites": [["Hg", "6c", 0.4971, 0.5029, 0], ["As", "2a", 0, 0, 0.02], ["Se", "2b", "1/3", "2/3", 0.1422], ["Se", "6c", 0.1496, 0.8504, 0.3779], ["Br", "2b", "1/3", "2/3", 0.7182]], "relaxed_in": "r²SCAN+rVV10", "starting_structure": "a measured one from the Crystallography Open Database"}, "ground_state": {"method": "r²SCAN+rVV10", "program": "our DFT code", "energy_above_hull_meV_per_atom": 0, "magnetic_order": "none"}, "notes_on_the_results": {"notes": ["Part of As 4p lies far down, among the s bands, which pull its lower mark down to −10.6 eV, and can pull its centre too, which comes out at −3.69 eV, so neither is given as a value.", "Part of Se 4p lies far down, among the s bands, which pull its lower mark down to −6.0 eV, so that isn't given as a value.", "The rest of the states lies in shells that aren't named, such as most elements' outer s, or in no orbital, as between the atoms. At the conduction-band bottom it is so large that the named shells are a poor description. Most metals' empty p shells aren't projected on, so their neighbours' counts and shares take in part of that weight."]}, "run_times": {"this_property": ["Our DFT code, r²SCAN+rVV10 single point with density of states (18 atoms, 48 k-points, 486-point k-mesh for the density of states): 62 s on 16 vCPUs (AMD EPYC)."]}}